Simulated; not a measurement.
{"formula": "La2HfN2S2", "space_group": "I4/mmm", "property": "Seebeck coefficient against doping and temperature", "of": {"carriers": "holes"}, "method": {"name": "Boltzmann equation at a constant relaxation time, on HSE06's bands with spin–orbit coupling, as our own script fitted them to its levels and r²SCAN's", "program": "The DFT code and BoltzTraP2 26.3.1", "known_error": "In our only tests with gaps over 1 eV in r²SCAN, on three oxides and TiCoSb, whose gaps reach 2.2 eV, it fell short of all 14 measured coefficients, typically by a third."}, "notes": ["BoltzTraP2 interpolated the bands from 125 k-points that symmetry leaves distinct, and misses further points near the edges by about 1 meV.", "Each mass is that of one parabolic band with as many holes and the same conductivity or Seebeck coefficient.", "While one sign of carrier conducts, the coefficient depends on how the relaxation time changes with energy, and not on its length. The second set of values has scattering in proportion to the density of states, which in doped crystals missed measurements by more, nearly always falling short, and sometimes had the wrong sign.", "Doping only moves the Fermi level in the static crystal's bands, which is crude at 10²¹ per cm³. Phonon drag and polarons are left out, and whether the crystal can be so doped or so heated isn't calculated.", "The remaining notes are on the crystal's structure and ground state.", "The gap in r²SCAN is typically 20 to 30% too narrow, by our tests.", "With spin–orbit coupling a gap in r²SCAN is usually too narrow, so it needn't be nearer the real one than the gap without."], "caution": "Some of these results are doubtful; see the notes after them.", "values": {"net_doping_per_cm3": [1e+18, 1e+19, 1e+20, 1e+21], "seebeck_coefficient_microvolt_per_K": {"300 K": [441, 250, 91, 28], "600 K": [531, 334, 149, 53], "900 K": [582, 385, 196, 78]}, "seebeck_coefficient_with_scattering_by_density_of_states_microvolt_per_K": {"300 K": [371, 186, 67, 10], "600 K": [476, 282, 112, 8], "900 K": [529, 332, 146, 12]}, "seebeck_coefficient_by_axis_microvolt_per_K": {"a": {"300 K": [442, 251, 92, 28], "600 K": [532, 335, 150, 53], "900 K": [583, 386, 196, 78]}, "c": {"300 K": [391, 198, 40, 23], "600 K": [474, 278, 106, 63], "900 K": [542, 346, 173, 122]}}, "conductivity_over_relaxation_time_1e18_per_ohm_m_s": {"300 K": [0.07, 0.69, 6.3, 39], "600 K": [0.063, 0.63, 5.9, 39], "900 K": [0.057, 0.57, 5.4, 38]}, "conductivity_over_relaxation_time_by_axis_1e18_per_ohm_m_s": {"a": {"300 K": [0.1, 1.0, 9.4, 58], "600 K": [0.093, 0.92, 8.7, 58], "900 K": [0.084, 0.84, 7.9, 56]}, "c": {"300 K": [0.0063, 0.057, 0.27, 1.5], "600 K": [0.0036, 0.034, 0.23, 1.5], "900 K": [0.0026, 0.025, 0.2, 1.5]}}, "undoped_seebeck_coefficient_microvolt_per_K": {"900 K": -87}, "undoped_seebeck_coefficient_with_scattering_by_density_of_states_microvolt_per_K": {"900 K": -24}, "undoped_seebeck_coefficient_by_axis_microvolt_per_K": {"a": {"900 K": -49}, "c": {"900 K": -829}}, "undoped_conductivity_over_relaxation_time_1e18_per_ohm_m_s": {"900 K": 0.00028}, "undoped_conductivity_over_relaxation_time_by_axis_1e18_per_ohm_m_s": {"a": {"900 K": 0.00039}, "c": {"900 K": 4e-05}}, "undoped_carriers_of_each_sign_per_cm3": {"900 K": 2300000000000000.0}, "fermi_level_below_the_valence_band_top_eV": {"300 K": [-0.06, 0.0, 0.11, 0.44], "600 K": [-0.19, -0.07, 0.09, 0.43], "900 K": [-0.34, -0.16, 0.05, 0.41]}, "conductivity_mass_in_electron_masses": {"300 K": [0.4, 0.41, 0.44, 0.71], "600 K": [0.45, 0.45, 0.48, 0.72], "900 K": [0.49, 0.5, 0.53, 0.74]}, "seebeck_mass_in_electron_masses": {"300 K": [0.66, 0.68, 0.69, 0.94], "600 K": [0.67, 0.67, 0.65, 0.9], "900 K": [0.67, 0.67, 0.66, 0.91]}, "highest_power_factor_over_relaxation_time_1e10_W_per_m_K2_s": {"300 K": 6.0, "600 K": 13, "900 K": 23}, "doping_at_that_power_factor_per_cm3": {"300 K": 5e+19, "600 K": 9e+19, "900 K": 1e+21}, "seebeck_coefficient_at_that_power_factor_microvolt_per_K": {"300 K": 137, "600 K": 160, "900 K": 78}, "with_a_coefficient_of_at_least_100_microvolt_per_K": {"highest_power_factor_over_relaxation_time_1e10_W_per_m_K2_s": {"900 K": 22}, "doping_at_that_power_factor_per_cm3": {"900 K": 2e+20}, "seebeck_coefficient_at_that_power_factor_microvolt_per_K": {"900 K": 148}}, "gap_of_these_bands_eV": 1.62}, "structure": {"cell": {"a": 4.246, "c": 14.727}, "sites": [["La", "4e", 0, 0, 0.381], ["Hf", "2a", 0, 0, 0], ["N", "4c", 0, 0.5, 0], ["S", "4e", 0, 0, 0.1766]], "relaxed_in": "r²SCAN", "starting_structure": "a calculated one from the Alexandria database"}, "ground_state": {"method": "r²SCAN", "program": "dft", "energy_above_hull_meV_per_atom": 12, "magnetic_order": "none"}, "notes_on_the_results": {"notes": ["The bands are r²SCAN's, corrected by a fit to HSE06's own levels at 42 k-points. Near the edges the fit misses a point that is left out of it by about 4 meV, on average.", "The bands have a gap of 1.62 eV, against a gap of 1.01 eV in r²SCAN with spin–orbit coupling. HSE06 places f bands only roughly, so these results would be unreliable if the narrow f bands of La lay near a band edge, which this calculation doesn't tell.", "Within 0.3 eV of their top, the valence bands have maxima at Γ (one valley) and at Γ (one valley, 0.29 eV lower).", "The undoped values hang on the gap, and the coefficient above all on the assumption that electrons and holes have the same relaxation time. At 900 K they hold only for a perfect crystal, since a real one's defects can outnumber so few carriers. At 300 and 600 K the gap is too wide for the sums to give them.", "The values without an axis are for grains of all orientations side by side. It can conduct under 5% as well along c as it does at best, so the coefficient there is of little use.", "The highest power factor is sought among the dopings of 10¹⁷ to 10²¹ per cm³ that give the coefficient the carriers' own sign, and leave the Fermi level within 0.5 eV of the gap. At 900 K it is still rising at one of those limits. At 900 K its coefficient is under 100 μV/K in size, so the carriers' own conduction of heat would leave a poor thermoelectric."]}, "run_times": {"this_property": ["r²SCAN+SOC single point with band energies, 3 runs (7 atoms, 64 k-points): from 10 s (bands at 51 k-points) to 14 s (bands at 44 k-points) on 16 vCPUs (Intel Xeon), summing to 38 s.", "r²SCAN+SOC single point with band energies, 3 runs (7 atoms, 64 k-points): from 18 s (bands at 6 k-points) to 22 s (bands at 15 k-points) on 4 vCPUs (Intel Xeon), summing to 60 s.", "Gaussian-process model of a hybrid's correction to the bands, 3 runs: 1 to 2 s each on 4 vCPUs (AMD EPYC), summing to 5 s.", "HSE06+SOC single point with band energies, 2 runs (7 atoms, 75 k-points, light settings): 76 s (bands at 12 k-points) and 1.9 min (bands at 18 k-points) on 16 vCPUs (Intel Xeon).", "BoltzTraP2, band interpolation and Boltzmann transport (7 atoms, 8 bands, 125 irreducible k-points): 4 s on 4 vCPUs (AMD EPYC).", "BoltzTraP2, band interpolation and search for valleys (7 atoms, 8 bands, 125 irreducible k-points): 3 s on 4 vCPUs (AMD EPYC).", "Together these used 66 vCPU-minutes."]}}